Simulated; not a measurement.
{"formula": "K3TlCu2F9", "space_group": "C2", "property": "orbital make-up of the electronic states", "method": {"name": "r²SCAN+U (U = 3 eV on Cu), with Löwdin's projections of the states", "program": "our DFT code", "known_error": "In our tests on eleven compounds of Cr to Ni, VASP's U, which acts on other orbitals than our DFT code's, gave the d states 1 to 9 points more of the valence edge, in one made the lowest empty state another band's, and moved the d states' centre up by up to 0.4 eV and the anion's p down by up to 0.6 in the five where those were compared, while another choice of orbitals often changes a share by 10 to 60% of itself."}, "notes": ["Our DFT code projects the states on free atoms' orbitals, made orthogonal by Löwdin's method, and our own script averages over energy, so counts and shares are approximate.", "A shell's centre is the mean energy of the middle 80% of its filled states, over all its element's atoms, and its marks are the means around their 10% and 90% points. Its count includes its share of the bonds, so a formally empty shell has one too.", "What a shell has below the lowest energy that is counted, as in the 2s bands of N, O and F, is left out, so its count can be short.", "Energies are from the valence-band top, and states are counted down to −12 eV, or −17 for K 3p and Tl 6s. A shell may have gaps between its marks, so its centre is a mean and needn't be a level. Weight in a distant band can pull a mark far out, and the centre too.", "The U lowers the filled states of the shell that it acts on and raises the empty ones, so these figures depend on its size.", "The shares of the highest filled and the lowest empty state are means over any states that are degenerate with them. Those within 0.3 eV can differ, since a flatter band nearby can outweigh that state.", "The rest of the states lies in shells that aren't named, such as most elements' outer s, or in no orbital, as between the atoms. Most metals' empty p shells aren't projected on, so their neighbours' counts and shares take in part of that weight.", "These states are calculated without spin–orbit coupling, which would split Tl 6p.", "The remaining notes are on the crystal's structure and ground state.", "In our tests on five chlorides and bromides, the gap in r²SCAN with a U was up to 1.5 eV too narrow. We have tested no fluoride, whose gap may be several eV too narrow.", "r²SCAN+U can choose the wrong magnetic order, or give one to a crystal that really has none.", "Where Cu is beyond divalent, the gap and the moments can be false: r²SCAN with a U gave both to LaCuO₃, whose films are paramagnetic metals (Wang et al., arXiv:2504.07369, 2025).", "With a U, an order of the d orbitals can distort a crystal far more than it really does."], "caution": "The crystal's structure or ground state is in some doubt; see the notes after the results.", "values": {"filled_shells": {"K 3p": {"electrons_per_atom": 6.0, "centre_eV": -12.45, "lower_mark_eV": -12.6, "upper_mark_eV": -12.2}, "Tl 6s": {"electrons_per_atom": 1.2, "centre_eV": -4.03, "lower_mark_eV": -7.4, "upper_mark_eV": 0.0}, "Tl 6p": {"electrons_per_atom": 0.5, "centre_eV": -4.61, "lower_mark_eV": -6.2, "upper_mark_eV": -2.1}, "Cu 3d": {"electrons_per_atom": 9.1, "centre_eV": -3.96, "lower_mark_eV": -6.2, "upper_mark_eV": -2.1}, "F 2p": {"electrons_per_atom": 5.7, "centre_eV": -4.05, "lower_mark_eV": -6.0, "upper_mark_eV": -2.7}}, "shares_within_0.3_eV_of_the_valence_band_top_percent": {"Tl 6s": 42, "F 2p": 32, "Cu 3d": 15, "Tl 6p": 3, "the rest": 8}, "shares_within_0.3_eV_of_the_conduction_band_bottom_percent": {"Tl 6s": 47, "F 2p": 30, "Tl 6p": 2, "Cu 3d": 1, "the rest": 19}, "shares_of_the_highest_filled_state_percent": {"Tl 6s": 41, "F 2p": 32, "Cu 3d": 19, "Tl 6p": 3, "the rest": 5}, "shares_of_the_lowest_empty_state_percent": {"Tl 6s": 47, "F 2p": 27, "Tl 6p": 2, "the rest": 24}}, "structure": {"cell": {"a": 9.968, "b": 5.971, "c": 7.626, "beta": 91.75}, "sites": [["K", "2a", 0, 0, 0], ["K", "4c", 0.1645, 0.4896, 0.7028], ["Tl", "2b", 0, 0.9849, 0.5], ["Cu", "4c", 0.1661, 0.4959, 0.1531], ["F", "2a", 0, 0.4654, 0], ["F", "4c", 0.0829, 0.7296, 0.2794], ["F", "4c", 0.107, 0.2575, 0.3527], ["F", "4c", 0.1663, 0.0408, 0.7131], ["F", "4c", 0.2494, 0.2662, 0.0241]], "relaxed_in": "r²SCAN+U (U = 3 eV on Cu)", "starting_structure": "a calculated one from the Alexandria database"}, "ground_state": {"method": "r²SCAN+U", "program": "our DFT code", "energy_above_hull_meV_per_atom": 81, "magnetic_order": "antiferromagnetic"}, "notes_on_the_results": {"notes": ["The highest energy at which K 3p holds most of the states is −12.20 eV, and the next band begins 1.40 eV above that.", "The remaining notes are on the crystal's structure and ground state.", "The crystal's relaxation began in space group P-3m1 with 15 atoms in the primitive cell, and didn't keep that symmetry.", "The electrons with a U may settle in several states, and this is the lowest that a search found in this cell."]}, "run_times": {"this_property": ["Our DFT code, r²SCAN+U single point with density of states (30 atoms, 108 k-points, 484-point k-mesh for the density of states, spin-polarised): 5.1 min on 16 vCPUs (Intel Xeon)."]}}